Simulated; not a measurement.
{"formula": "Mg2Pd3In", "space_group": "P-3m1", "property": "optical response and colour of a metal", "method": {"name": "r²SCAN", "program": "dft", "known_error": "In our tests on 21 metals, its reflectance near 633 nm missed the measured one by 4 percentage points in the median, but by 19 to 28 in copper, TiN and AuAl₂, and in an earlier test by 38 in VN."}, "notes": ["The spectrum is that of independent particles, without local fields or spin–orbit coupling. The free electrons' damping isn't calculated, but taken as 0.1 eV. The transitions between bands are smeared by 0.1 eV, and their lifetimes, which would smooth peaks and dips, are left out.", "A reflectance is a flat surface's at normal incidence, and the colour is that of its mirror reflection in daylight. They and ε are means over polarisations. The film is free-standing and has that mean ε, and the sunlight is AM1.5G. The sphere is far smaller than the wavelength, and a value for a range is a mean over photon energy.", "The lowest plasmon is taken as the first energy at which ε₁ rises through zero with an ε₂ under 2, or under 5 if that zero is sharp. The strongest peak of energy loss can lie far higher. Over 8 eV ε₁ often grazes zero, so the plasmon can be many eV wide, and another zero could have counted. Its energy hasn't been tested against measurement."], "values": {"unscreened_plasma_energy_of_free_electrons_eV": 7.29, "least_unscreened_plasma_energy_over_polarisations_eV": 7.17, "polarisation_of_plasmon_and_onset": "none, as they are those of the mean ε", "lowest_plasmon_eV": 13.87, "interband_onset_eV": null, "reflectance_percent": {"450 nm": 40, "550 nm": 58, "633 nm": 72, "650 nm": 75}, "permittivity_at_633_nm": {"ε1": -8.3, "ε2": 5.2}, "interband_ε2": {"0.5 eV": 67, "0.75 eV": 17, "1 eV": 6.8, "1.25 eV": 3.9, "1.5 eV": 2.8, "2 eV": 4.6, "3 eV": 6.0, "5 eV": 5.1}, "plasmonic_quality_−ε1/ε2_at_633_nm": 1.6, "colour_CIELAB": {"L*": 81, "a*": 4, "b*": 20, "C*": 20}, "sunlight_absorbed_by_an_opaque_piece_percent": 25, "daylight_through_a_10_nm_film_percent": 53, "width_of_hyperbolic_range_eV": 0.0, "absorption_of_a_small_sphere_in_water_um2_per_um3": {"400 to 700 nm": 37, "700 to 1350 nm": 2.1}, "mean_interband_ε2_from_800_to_2500_nm": 14}, "structure": {"cell": {"a": 4.522, "c": 5.526}, "sites": [["Mg", "2d", "1/3", "2/3", 0.1646], ["Pd", "1a", 0, 0, 0], ["Pd", "2d", "1/3", "2/3", 0.6719], ["In", "1b", 0, 0, 0.5]], "relaxed_in": "r²SCAN", "starting_structure": "a calculated one from the Alexandria database"}, "ground_state": {"method": "r²SCAN", "program": "dft", "energy_above_hull_meV_per_atom": 0, "magnetic_order": "none"}, "notes_on_the_results": {"notes": ["The free electrons' plasma energy is 7.29 eV (7.3 across c and 7.2 along c). The mean ε₁ first rises through zero at 3.06 eV, but with an ε₂ of 6.4 that is too damped to count as a plasmon. The lowest zero that is sharp, or has little loss, is the plasmon at 13.87 eV.", "Up to 8 eV, the mean ε₂ of the transitions between bands has a local peak of 8.6 at 3.7 eV. It is already over 1 at 0.3 eV, the lowest energy that is looked at, so no onset is given. A clear window, in which it stays under 1 just above the plasmon, is looked for only where the plasmon lies under 5 eV.", "Between 0.5 and 5 eV, a small sphere of it in water absorbs with its most prominent peak at 2.59 eV, where its cross-section for each volume is 47 μm² per μm³ and ε is −2.7 + 5.8i for the polarisation that absorbs most. By 5 eV that cross-section has risen further, to 85. The sphere's plasmon needs ε₁ near −3.5 and a small ε₂.", "From 3.02 eV to 3.15 eV, ε₁ is negative for one polarisation and positive for another, and that is the widest of several such stretches. But to count as hyperbolic it has to be larger in size than ε₂ in both, and no such range is 0.05 eV wide. Within that stretch it comes nearest at 3.09 eV, where ε is 0.18 + 6.5i across c and −0.19 + 6.4i along c."]}, "run_times": {"this_property": ["r²SCAN single point with independent-particle optics (6 atoms, 800 k-points, 91 bands, k·p interpolation between the k-points): 71 s on 4 vCPUs (AMD EPYC)."]}}